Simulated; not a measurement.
{"formula": "CaRuIrC2", "space_group": "I-4m2", "property": "electric field gradients and quadrupole couplings", "method": {"name": "r²SCAN", "program": "dft", "known_error": "These runs use's own PAW data, which differ from the ground state's."}, "notes": ["The gradients are for atoms at rest. Vzz is the tensor's principal value of largest size. A coupling is the size of eQVzz/h, for the isotope's tabulated quadrupole moment Q (Stone, IAEA, INDC(NDS)-0833, 2021).", "Spin–orbit coupling is left out, which can move the gradients at and beside Ir. In our tests it moved some heavy elements' by next to nothing, and Bi's in Bi₂Se₃ by over half."], "caution": "Some of these results are doubtful; see the notes after them.", "structure": {"cell": {"a": 3.753, "c": 10.117}, "sites": [["Ca", "2a", 0, 0, 0], ["Ru", "2c", 0, 0.5, 0.25], ["Ir", "2d", 0, 0.5, 0.75], ["C", "4e", 0, 0, 0.3386]], "relaxed_in": "r²SCAN", "starting_structure": "a guess, made by putting other elements into a structure that a learned potential had relaxed, and scaling its cell"}, "values": {"sites": {"Ca": {"Vzz_1e21_V_per_m2": -2.46, "asymmetry": 0.0, "isotope": "43Ca", "quadrupole_coupling_size_MHz": 2.43, "highest_NQR_line_MHz": 0.52}, "Ru": {"Vzz_1e21_V_per_m2": 8.65, "asymmetry": 0.0, "isotope": "101Ru", "quadrupole_coupling_size_MHz": 96.2, "highest_NQR_line_MHz": 28.9}, "Ir": {"Vzz_1e21_V_per_m2": 30.2, "asymmetry": 0.0, "Vzz_axis": "along c", "isotope": "191Ir", "quadrupole_coupling_size_MHz": 595, "highest_NQR_line_MHz": 298}, "C": {"Vzz_1e21_V_per_m2": -0.4, "asymmetry": 0.99}}}, "ground_state": {"method": "r²SCAN", "program": "dft", "energy_above_hull_meV_per_atom": 369, "magnetic_order": "none"}, "notes_on_the_results": {"notes": ["By Löwdin's projections in the DFT code, Ir's d orbitals hold 7.77 electrons, and dxy + dx²−y² − (dxz + dyz)/2 − dz² is −0.37, with z along the axis of Vzz. These counts move charge from anions to cations, so they compare only between sites with like neighbours, and to about 0.03 electron. A positive imbalance makes Vzz more positive, but uneven p orbitals, which aren't counted, often outweigh it.", "The gradient at Ir is less sure than the known error says.", "At Ca, Ru and C, a coarser mesh of k-points may change the gradient by up to a quarter, or by 0.04 × 10²¹ V/m² where it is small.", "Where the asymmetry is near 1, Vzz's sign and axis say little."]}, "run_times": {"this_property": ["r²SCAN single point with electric field gradients (5 atoms, 6,561 k-points): 37 s on 4 vCPUs (Intel Xeon).", "r²SCAN single point with electric field gradients on a coarser k-mesh as a check (5 atoms, 3,087 k-points): 13 s on 4 vCPUs (Intel Xeon).", "r²SCAN single point (5 atoms, 1,200 k-points): 13 s on 4 vCPUs (AMD EPYC).", "Together these used 4.2 vCPU-minutes."]}}